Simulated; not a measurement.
{"formula": "NiGaV3Se8", "space_group": "R3m", "property": "lattice thermal conductivity", "of": {"temperature_K": 600}, "method": {"name": "the phonons' Boltzmann equation with three-phonon, four-phonon and isotope scattering but none by electrons or spins, and wave-like tunnelling between branches, on forces from r²SCAN", "program": "The DFT code, phono3py 4.13 and FourPhonon 1.3, with our own scripts for the force constants", "known_error": "In our test of r²SCAN near 300 K on 7 crystals with such strongly damped phonons, it was typically a factor of 1.4 from the measured value, and mostly too low. None of those was a metal or a magnet, or held hydrogen."}, "notes": ["The crystal is taken as perfectly ordered, and any mixing of its elements on one kind of site, as in a solid solution, would usually lower the conductivity, and greatly if their masses differ widely.", "The conductivity is a mean over directions, for the perfect lattice as it is at 0 K, whether or not that survives to this temperature.", "The force constants were fitted to the forces in 54 randomly displaced supercells, without the long-range forces of Born charges, which need a gap.", "The forces are those of the antiferromagnetic state that was calculated, at 0 K. Heat that the spins carry is left out, and so is their scattering of phonons. That scattering would lower the lattice's part, above all where the spins are disordered.", "In r²SCAN the crystal has no gap, or one of under 0.1 eV. Heat that electrons carry, which is most of a good metal's, is left out, and so is their scattering of phonons. In our test, InAs, InSb and black phosphorus, whose calculated gaps are under 0.1 eV, came within 13% of their measured conductivities. Cu, TiC and θ-TaN came within 15% of the lattice's part in published calculations that have that scattering, but W was 4 times as high. Al was about 2 to 3.5 times as high as published even without it. TiN, HfN, TaC and NbC, which were checked for their high values, were 4 to 9 times as high as published lattice parts.", "The strongest bonds set the cubic forces' share, which says little of a loosely held atom.", "The carriers' medians are weighted by the heat that each mode carries, and that of the free path needn't be the product of the other two. These medians follow whichever modes still carry the heat, so more scattering can raise them.", "Branches are counted from the lowest at each wavevector.", "The phonons' mesh has 729 wavevectors, and a listed mode's share of the heat is that of all its equivalent wavevectors together. The modes nearest Γ also stand for the longer waves that the mesh misses, so their shares, and those of the lowest frequencies, depend on the mesh.", "Tunnelling between branches is in the conductivity, and is left out of the shares of the heat and of the medians.", "An element's sites are numbered in the order in which the structure lists them.", "The heat capacity and the diffusivity too are the vibrations' alone.", "The supercells' electrons are smeared by 0.2 eV, which weakens any anomaly that comes from the Fermi surface.", "Wavevectors q are in the reciprocal axes of the conventional cell.", "The remaining notes are on the crystal's structure and ground state.", "r²SCAN's large moments can open a gap in a chalcogenide or pnictide of Fe, Co or Ni that is really a metal, as FeSe is, though a real gap may also be over twice as wide.", "r²SCAN can choose the wrong magnetic order, or give one to a crystal that really has none."], "caution": "Some of these results are doubtful; see the notes after them.", "values": {"conductivity_W_per_m_K": 1.4, "conductivity_by_axis_W_per_m_K": {"a": 1.6, "b": 1.6, "c": 0.88}, "isotopically_pure_conductivity_W_per_m_K": 1.4, "conductivity_in_100_nm_grains_W_per_m_K": 1.0, "conductivity_by_axis_within_one_100_nm_grain_W_per_m_K": {"a": 1.2, "b": 1.2, "c": 0.74}, "frequency_below_which_heat_is_carried_in_100_nm_grains_cm-1": {"50%": 43, "90%": 89}, "percent_of_heat_by_the_lowest_three_branches_in_100_nm_grains": 86, "lattice_thermal_diffusivity_mm2_per_s": 0.71, "isochoric_heat_capacity_MJ_per_m3_K": 1.96, "heat_carriers": {"median_free_path_nm": 24, "median_speed_km_per_s": 2.3, "median_lifetime_ps": 8.9, "percent_of_heat_capacity_that_carries_half_the_heat": 0.46}, "frequency_below_which_heat_is_carried_cm-1": {"50%": 34, "90%": 71}, "percent_of_heat_by_frequency_cm-1": {"0 to 20": 15, "20 to 40": 40, "40 to 60": 29, "60 to 80": 7, "80 to 100": 3, "100 to 120": 2, "over 120": 4}, "percent_of_heat_by_branch": {"1": 25, "2": 38, "3": 28, "4": 1, "5": 1, "6": 1, "7 to 39": 7}, "modes_that_carry_the_most_heat": [{"branch": 3, "at": "q = (1/9, 0, 0)", "equivalent_wavevectors": 6, "frequency_cm-1": 27, "speed_km_per_s": 4.4, "lifetime_ps": 35, "percent_of_heat": 12.2}, {"branch": 2, "at": "q = (1/9, 0, 0)", "equivalent_wavevectors": 6, "frequency_cm-1": 15, "speed_km_per_s": 2.5, "lifetime_ps": 66, "percent_of_heat": 7.8}, {"branch": 1, "at": "q = (1/9, 0, 0)", "equivalent_wavevectors": 6, "frequency_cm-1": 13, "speed_km_per_s": 2.2, "lifetime_ps": 37, "percent_of_heat": 3.2}, {"branch": 1, "at": "q = (0, 1/9, 1/3)", "equivalent_wavevectors": 6, "frequency_cm-1": 22, "speed_km_per_s": 2.5, "lifetime_ps": 30, "percent_of_heat": 3.1}, {"branch": 3, "at": "q = (1/9, 1/9, 0)", "equivalent_wavevectors": 6, "frequency_cm-1": 44, "speed_km_per_s": 3.9, "lifetime_ps": 12, "percent_of_heat": 2.6}, {"branch": 2, "at": "q = (1/9, 1/9, 0)", "equivalent_wavevectors": 6, "frequency_cm-1": 27, "speed_km_per_s": 2.6, "lifetime_ps": 24, "percent_of_heat": 2.3}, {"branch": 1, "at": "q = (1/9, 0, 1/3)", "equivalent_wavevectors": 6, "frequency_cm-1": 18, "speed_km_per_s": 2.2, "lifetime_ps": 27, "percent_of_heat": 2.2}, {"branch": 3, "at": "q = (1/9, 1/9, 1/3)", "equivalent_wavevectors": 12, "frequency_cm-1": 49, "speed_km_per_s": 3.7, "lifetime_ps": 5.4, "percent_of_heat": 2.0}], "heat_capacity_weighted_anharmonic_linewidth_percent_of_frequency": 4.9, "cubic_forces_at_classical_thermal_displacements_percent_of_harmonic": 26, "four_phonon_percent_of_heat_carrying_phonons_scattering": 11, "tunnelling_percent_of_conductivity": 14}, "structure": {"cell": {"a": 7.232, "c": 17.883}, "sites": [["Ni", "3a", 0, 0, 0], ["Ga", "3a", 0, 0, 0.3799], ["V", "9b", 0.1434, 0.8566, 0.8439], ["Se", "3a", 0, 0, 0.2439], ["Se", "3a", 0, 0, 0.7518], ["Se", "9b", 0.1521, 0.8479, 0.0923], ["Se", "9b", 0.1671, 0.8329, 0.5908]], "relaxed_in": "r²SCAN", "starting_structure": "a calculated one, made by putting other elements into a structure from the Materials Project or the Crystallography Open Database and relaxing it with the learned potential PET-OMat"}, "ground_state": {"method": "r²SCAN", "program": "dft", "energy_above_hull_meV_per_atom": 5, "magnetic_order": "antiferromagnetic", "kind_of_order_is_decided_in_this_method": false}, "notes_on_the_results": {"notes": ["The conductivity would be 11% higher without four-phonon scattering, and unchanged in the relaxation-time approximation.", "Our own correction for the longest sound waves, which phono3py's mesh samples poorly, gives 13% of the conductivity.", "The grains' walls are taken to scatter every phonon. The conductivity in grains includes 0.19 W/(m K) of tunnelling, which was calculated again with the walls' scattering added to the modes' widths. The values by axis within one grain include tunnelling.", "Tunnelling isn't calculated again for the mean values without four-phonon scattering and with one isotope of each element, but is held at 0.19 W/(m K).", "By the fitted force constants, the lowest optical mode at Γ is 79 cm⁻¹, with 62% of its kinetic energy on Se (40% on Se4 and 10% on Se1), 17% on Ni and 16% on Ga; and the lowest mode of the waves that double the cell, at q = (0, 0, 3/2), is 43 cm⁻¹, moving the atoms mostly perpendicular to c, with 68% of its kinetic energy on Se (29% on Se3 and 20% on Se4) and 26% on V. A mode can be low because its atoms are heavy, so these shares needn't show which atom is held most loosely.", "At 600 K its phonons are strongly damped. Heat then also shifts their frequencies, which is left out, and can change the value by a third or more.", "A separate calculation of its harmonic spectrum, by frozen waves, found no imaginary mode at its own wavevectors.", "The remaining notes are on the crystal's structure and ground state.", "The magnetic order is undecided, since the lowest states are too close to rank with confidence.", "The Ni ions lie on a symmetry axis and, by a rough count from the net moment, may have their d level partly filled, and no run started from a Jahn–Teller distortion that alternates from ion to ion. So r²SCAN could have missed a gap that needs such a distortion, or an order of the orbitals or charges."]}, "run_times": {"this_property": ["Drawing of randomly displaced supercells: 2 s on 4 vCPUs (AMD EPYC).", "r²SCAN single point, 58 runs (spin-polarised): from 93 s (78 atoms, 2×2×2 k-mesh) to 9.0 min (130 atoms, 16 k-points) on 16 vCPUs (AMD EPYC), summing to 3.7 h.", "phono3py and FourPhonon, phonon Boltzmann transport with three-phonon scattering and randomly sampled four-phonon processes, after a fit of force constants to given forces (13 atoms, 729 three-phonon q-points): 4.3 min on 16 vCPUs (AMD EPYC).", "Together these used 60 vCPU-hours."]}}